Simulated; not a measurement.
{"formula": "BaFe2Ga9", "space_group": "P6/mmm", "property": "magnetic ground state among collinear orders", "method": {"name": "r²SCAN", "program": "dft", "known_error": "On metals of V to Ni other than oxides and halides in our tests, it told rightly whether a magnet has a net moment or is an antiferromagnet in 82 of 96, made strong magnets' net moments 14% too large on average, and gave moments to 13 of 22 that have no magnetic order. Its competing phases and elements may have used any of our builds. Put on one zero, their energies agreed within 0.13 meV per atom in nine of ten, but about one magnetic run in fifty ended in another state."}, "notes": ["The moments are spins alone, and a site's is that within a sphere whose radius is about 0.4 of its atom's shortest bond.", "r²SCAN puts the magnetic metals Cr, Fe and Co too low in energy beside many of their compounds, so one that has been made can seem unstable, most of all where that element is among its competing phases.", "Plain r²SCAN's moments in the antiferromagnetic metals that we tested were about right where the measured ones are large, but 1 to 2 μB too high where those are about 2 μB or less. Plain r²SCAN also gives moments, small or large, to many metals that have no magnetic order."], "caution": "Some of these results are doubtful; see the notes after them.", "structure": {"cell": {"a": 8.011, "c": 3.833}, "sites": [["Ba", "1a", 0, 0, 0], ["Fe", "2c", "1/3", "2/3", 0], ["Ga", "3f", 0.5, 0, 0], ["Ga", "6m", 0.2089, 0.4178, 0.5]], "relaxed_in": "r²SCAN", "starting_structure": "a calculated one, made by putting other elements into a structure from the Materials Project or the Crystallography Open Database and relaxing it with the learned potential PET-OMat"}, "values": {"magnetic_order": "antiferromagnetic", "kind_of_order_is_decided_in_this_method": true, "net_moment_μB_per_formula_unit": 0.0, "site_moments_μB": {"Fe": [1.38, -1.38]}, "list_of_orders": [{"order": "spins opposed in all of the Fe–Fe pairs at 3.96 Å and none at 4.57 Å", "energy_meV_per_magnetic_atom": -77}, {"order": "the ground state's order (spins opposed in none of the Fe–Fe pairs at 3.96 Å and all at 4.57 Å)", "energy_meV_per_magnetic_atom": -24}, {"order": "spins opposed in none of the Fe–Fe pairs at 3.96 Å and 2/3 at 4.57 Å", "energy_meV_per_magnetic_atom": -14.8}, {"order": "spins opposed in all of the Fe–Fe pairs at 3.96 Å and 1/3 at 4.57 Å", "energy_meV_per_magnetic_atom": -2.8}, {"order": "parallel spins (1.0 μB on Fe)", "energy_meV_per_magnetic_atom": 0}]}, "ground_state": {"method": "r²SCAN", "program": "dft", "energy_above_hull_meV_per_atom": 48}, "notes_on_the_results": {"notes": ["By their coarse meshes of k-points, the list's energies can be several meV off.", "Spins are parallel out to 3.83 Å, and opposed in all of the Fe–Fe pairs at 4.62 Å and in all at 6.01 Å. The spins form alternating (100) layers, 2.3 to 4.6 Å apart.", "This is the lowest state found from 14 collinear starts. The list's distances and energies, per Fe, are from rougher runs with fewer k-points, on the structure relaxed from parallel spins. With the two compared states relaxed and with the full k-points, this state lies 96 meV per Fe below parallel spins. The order that is lowest in the list ends 12.7 meV per Fe above this one. The list leaves out further states, from +0.4 up.", "This order ends lower than in the list, after a relaxation that strains the crystal by up to 3.2% and shifts atoms by up to 0.05 Å."]}}